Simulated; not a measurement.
{"formula": "La5Re2O12", "space_group": "C2/m", "property": "magnetic ordering temperature, exchange couplings and magnons", "method": {"name": "r²SCAN linear response, with a classical Monte Carlo", "program": "The DFT code and UppASD 6.0.2"}, "notes": ["These values belong to the calculated collinear order, which may well not be the real one, and another order would have others.", "The spins are turned slightly, with all the electrons free to relax, and the energy is mapped on E = −Σ J e·e over pairs of unit vectors, so a positive J favours parallel spins.", "The model leaves out anisotropy, which can hold a collinear order against a small gain.", "The Curie–Weiss temperature is much rougher than an ordering temperature, and can have the wrong sign where couplings compete.", "A coupling's neighbours are the number of such pairs that an atom of its first site has, on average.", "With the same couplings, quantum spins S would have mean-field and Curie–Weiss temperatures (S + 1)/S times as large as these classical ones.", "The values leave out spin–orbit coupling.", "The remaining notes are on the crystal's structure and ground state.", "The magnetic orders were compared without spin–orbit coupling, which is strong on Re, and can change which is lowest.", "r²SCAN can choose the wrong magnetic order, or give one to a crystal that really has none."], "caution": "Some of these results are doubtful; see the notes after them.", "structure": {"cell": {"a": 13.101, "b": 5.787, "c": 7.988, "beta": 107.86}, "sites": [["La", "2a", 0, 0, 0], ["La", "4i", 0.3098, 0, 0.146], ["La", "4i", 0.3142, 0, 0.6686], ["Re", "4h", 0, 0.2143, 0.5], ["O", "4i", 0.0013, 0, 0.695], ["O", "4i", 0.4991, 0, 0.3392], ["O", "8j", 0.1564, 0.2508, 0.0787], ["O", "8j", 0.1562, 0.2455, 0.5762]], "relaxed_in": "r²SCAN", "starting_structure": "a calculated one from the Alexandria database"}, "values": {"neel_temperature_K": null, "mean_field_temperature_K": 501, "curie_weiss_temperature_K": -106, "model_keeps_the_order": false, "magnon_bandwidth_meV": null, "mean_spins_with_what_they_induce_μB": {"Re": 1.08}, "chief_couplings": [{"pair": "Re–Re", "distance_Å": 2.48, "neighbours": 1, "spins": "opposed", "J_meV": -98.6}, {"pair": "Re–Re", "distance_Å": 3.31, "neighbours": 1, "spins": "parallel", "J_meV": 53.7}, {"pair": "Re–Re", "distance_Å": 5.79, "neighbours": 2, "spins": "opposed", "J_meV": 14.5}, {"pair": "Re–Re", "distance_Å": 6.56, "neighbours": 2, "spins": "half opposed", "J_meV": -1.4}, {"pair": "Re–Re", "distance_Å": 7.16, "neighbours": 2, "spins": "parallel", "J_meV": -1.4}, {"pair": "Re–Re", "distance_Å": 7.16, "neighbours": 2, "spins": "opposed", "J_meV": -1.0}, {"pair": "Re–Re", "distance_Å": 7.99, "neighbours": 2, "spins": "opposed", "J_meV": 0.04}]}, "ground_state": {"method": "r²SCAN", "program": "dft", "energy_above_hull_meV_per_atom": 41, "magnetic_order": "antiferromagnetic"}, "notes_on_the_results": {"notes": ["The state that began with all its spins parallel has moments of quite other sizes, and lies 25 meV per spin above this order in r²SCAN, which is far less than in the model. So its spins don't follow the model, and none of these values can be relied on.", "In this calculation it is an insulator, with a gap of 0.28 eV. That is judged on a k-mesh, between whose points so narrow a gap may close.", "All of one atom's couplings add up to: Re +129 meV. In such a sum each counts as positive where it favours this order. The model fades them out between 7 and 14 Å, and each sum is of the faded ones, though the chief couplings are given whole. In the model, parallel spins lie 78 meV per spin above this order, with the structure held.", "Cooling periodic samples in UppASD finds nothing that counts as another order, but minimising the model's energy in our own scripts finds a coplanar state, such as a spiral, 0.08 meV per spin below this order. That gain is 0.1% of that state's energy. In that state the Re–Re pairs at 7.16 Å that are parallel in this order have a mean cosine of −0.03, and the Re–Re pairs at 7.16 Å that are opposed in this order have a mean cosine of −0.03.", "In a classical Monte Carlo (UppASD) a sample that wasn't shaped for the lower state orders at 9.6 K, against 501 K in mean field. Since that state isn't the collinear order that was calculated, only the mean-field figure, which is nearly the same for both, is given as a value. Its couplings of over a twentieth of the strongest join the spins only into chains. The Monte Carlo's figure then rests on what little holds the order together, and on the shape of the sample that was simulated, so it isn't given as a value. Whether and where the real crystal orders would also depend on quantum fluctuations and on the anisotropy, which is left out.", "The response is on a k-mesh of 48 points, with a smearing of 0.05 eV.", "The remaining notes are on the crystal's structure and ground state.", "Without a U, the gap in r²SCAN of a compound with moments on an open d shell can be several times too narrow."]}, "run_times": {"this_property": ["r²SCAN single point (38 atoms, 36 k-points, spin-polarised, light settings): 21 s on 16 vCPUs (Intel Xeon).", "r²SCAN single point with exchange couplings (38 atoms, 48 k-points, spin-polarised): 3.3 min on 16 vCPUs (Intel Xeon).", "UppASD, classical Heisenberg Monte Carlo temperature scan with the model's ground state and spin waves (4 spins and 152 couplings per cell, supercells of some thousands of spins): 5.0 min on 2 vCPUs (AMD EPYC).", "Together these used 68 vCPU-minutes."]}}